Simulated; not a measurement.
{"step": "CH2C(CH)O* → CH2C(C)O* + H*", "face": "Ru(10-11)", "about": "Part of a network of reactions for the thermal atomic layer deposition of Ru on itself. The slab was cut from the crystal at rev-vdW-DF2's lattice (a = 2.711, c = 4.276 Å), and is 6.5 Å thick, with its lowest 50% of atoms held. In rev-vdW-DF2 its surface energy is 10% above that of the lowest face that was tried, (0001). In rev-vdW-DF2's tests of this slab with Cl, CO and an adatom, a finer k-mesh than the energies' moved an energy of adsorption by up to 0.02 eV (1.0%), a wider cell (where the site was the same) by 0.008 eV (0.4%), and more held layers by 0.09 eV (4.8%), where the percentages are of those energies' mean size.", "method": "Plane-wave PAW DFT in our DFT code. rev-vdW-DF2 made the structures and vibrations, from starts that learned potentials proposed, and r²SCAN+rVV10, optB88-vdW and RPBE are single points on those structures. optB88-vdW is close kin to rev-vdW-DF2, so their agreement shows little, and RPBE has no dispersion, so it binds large fragments too weakly. A star marks what is adsorbed. Each fragment is alone in its cell on a clean face, where a film that grows is crowded and rough. Energies are electronic, with no zero-point energy unless they say so. The slab is Ru56, with its lowest 28 atoms held, in a cell of 0.93 nm² by 22.5 Å, with a dipole correction. Its k-mesh is 2×2 shifted for structures and 3×3 for energies, which are extrapolated from a Gaussian smearing of 0.2 eV. Each energy had a search for lower electronic states. rev-vdW-DF2's also tested for a magnet, and the other methods have spin only where it found one. Wavenumbers are with the slab held still, so by the reduced mass the stretch of a bond to one of its atoms is too low, by up to about half where that atom is much the lighter. Reactants and products are each at their lowest found, and apart, from runs that aren't among those timed here. Atoms count as bonded within 1.22 times the sum of their covalent radii plus 0.1 Å, and hollows of different stacking aren't told apart.", "search": "The learned potential PET-MAD began 18 scans and 40 guesses with the bonds half made, and refined the lowest, which it also tried at 24 other places. Another learned potential climbed from 32 copies of the lowest tops. DFT tried 4 of the lowest paths, and a lower one may exist. Moves between sites and conformers are taken to be faster than the step. One calculator jumped between all these structures, which is the likely cause of any warning on its trajectory's energy.", "known_errors": ["Against 15 barriers of small molecules on Ru, Rh, Ir and NiAl, derived from measurements (three are those of functionals that match molecular beams, one of them RPBE), the mean absolute error was 0.41 eV (46% of the mean size) in rev-vdW-DF2, 0.50 (55%) in r²SCAN+rVV10, 0.35 (39%) in optB88-vdW and 0.16 (18%) in RPBE. On average rev-vdW-DF2 put the 7 from the gas 0.56 eV (77%) too low, the 5 splittings on the surface 0.29 eV (31%) too low and the 3 recombinations 0.28 eV (22%) too high. In rev-vdW-DF2, 29 differences between them of over 0.2 eV (0.87 on average) were 58% off, and 86% had the right sign. So rev-vdW-DF2 missed our pass mark (0.2 eV and 25%, with differences under 50% off and 85% right in sign). RPBE met it. Trends between faces are barely tested. No measured case had a halogen, a precursor or a large ligand, or was on Mo or a silicide.", "A random 162 steps were searched again on PET-MAD alone, about three times as hard and from another seed. In rev-vdW-DF2 its top was over 0.1 eV lower (about 14% of a typical barrier) in 24, and that much higher in 11. Only 10 of the lower ones were converged saddles that lead to the products, and those were at most 0.5 eV lower.", "As a test of the program alone, VASP made r²SCAN+rVV10 single points on the same structures for 1099 steps of smaller fragments without spin. Its barriers differed from our DFT code's by a mean 0.004 eV (0.6% of their mean size), and by at most 0.03."], "outcome": "The top is a saddle that was converged on DFT's forces, with a negative curvature along its mode. DFT relaxations from its two sides gave the structures before and after it. Those could stop at 0.05 eV/Å, so either may be a shelf and no true minimum.", "top_above_the_reactants_eV": {"rev-vdW-DF2": 0.4, "r²SCAN+rVV10": 0.34, "optB88-vdW": 0.51, "RPBE": 0.38, "range": "0.17 eV, 42% of their mean size (0.17 eV without RPBE)"}, "reaction_energy_eV": {"rev-vdW-DF2": -0.49, "r²SCAN+rVV10": -0.64, "optB88-vdW": -0.34, "RPBE": -0.38, "range": "0.30 eV, 65% of their mean size (0.30 eV without RPBE)", "signs": "agree"}, "rates": {"about": "By transition-state theory, at kT/h over the highest in free energy of the top and the two sides, with no tunnelling, diffusion or count of equivalent paths. Where two fragments meet, a constant is per site, and is to be multiplied by both coverages. The adsorbate's atoms vibrate harmonically on a rigid slab, with imaginary modes and those under 50 cm⁻¹ raised to that, which understates the entropy of what is loosely bound.", "°C": [200, 300, 400], "forward": {"rev-vdW-DF2_zero_point_change_to_the_top_eV": -0.13, "rev-vdW-DF2_prefactor_over_the_top_at_300_°C_per_s": "1.5e+13", "log10_rate_constant_per_s": {"rev-vdW-DF2": [10.2, 10.7, 11.2], "r²SCAN+rVV10": [10.8, 11.3, 11.6], "optB88-vdW": [9.0, 9.8, 10.4], "RPBE": [10.4, 11.0, 11.4], "range": [1.8, 1.5, 1.2], "range_without_RPBE": [1.8, 1.5, 1.2]}}, "backward": {"rev-vdW-DF2_zero_point_change_to_the_top_eV": -0.02, "rev-vdW-DF2_prefactor_over_the_top_at_300_°C_per_s": "1.4e+13", "log10_rate_constant_per_s": {"rev-vdW-DF2": [3.7, 5.4, 6.6], "r²SCAN+rVV10": [2.8, 4.7, 6.0], "optB88-vdW": [4.2, 5.8, 6.9], "RPBE": [5.2, 6.6, 7.6], "range": [2.4, 1.9, 1.6], "range_without_RPBE": [1.4, 1.1, 0.9]}}}, "in_rev-vdW-DF2": {"apart": {"CH2C(CH)O*": "C to 2 Ru; C to 1 Ru (×2); O to 2 Ru", "CH2C(C)O*": "C to 4 Ru; C to 1 Ru (×2); O to 2 Ru", "H*": "H to 3 Ru"}, "along_the_path": {"before": {"eV_against_the_top_on_the_structures_mesh": -0.29, "parting_C1–H2_Å": 1.1, "bonded": "C to 2 Ru (×2); C to 1 Ru; O to 1 Ru"}, "top": {"eV_against_the_top_on_the_structures_mesh": 0.0, "parting_C1–H2_Å": 1.48, "bonded": "C to 4 Ru; H to 1 Ru; C to 2 Ru; C to 1 Ru; O to 1 Ru"}, "after": {"eV_against_the_top_on_the_structures_mesh": -0.76, "parting_C1–H2_Å": 2.91, "bonded": "C to 4 Ru; H to 3 Ru; C to 2 Ru; C to 1 Ru; O to 1 Ru"}}, "at_the_top": {"bonds_to_the_slab_Å": {"C1–Ru(s)": [2.02, 2.04, 2.41, 2.48], "H2–Ru(s)": [1.69], "C3–Ru(s)": [2.34, 2.42], "C4–Ru(s)": [2.22], "O7–Ru(s)": [2.06]}, "own_bonds_Å": {"C1–C3": 1.46, "C3–C4": 1.45, "C4–H5": 1.1, "C4–H6": 1.09, "C3–O7": 1.32}, "bader_charge_e": -0.96, "bader_charges_e": {"C1": -0.47, "H2": -0.02, "C3": 0.62, "C4": -0.16, "H5": 0.03, "H6": 0.06, "O7": -1.02}, "work_function_eV": {"clean": 5.2, "with_it": 5.06}, "d_band_centre_of_the_bonded_atoms_when_clean_eV": -1.38, "largest_move_of_a_slab_atom_Å": 0.11, "wavenumbers_cm-1": "738i 124 164 257 306 346 386 500 585 609 622 703 909 929 978 1216 1278 1395 1783 2975 3079", "structure_Å": "C1 0.00 0.00 1.01; H2 1.14 0.84 1.44; C3 0.10 -1.22 1.81; C4 1.42 -1.78 2.02; H5 2.20 -1.09 2.36; H6 1.44 -2.76 2.51; O7 -1.01 -1.87 2.09; Ru(s) 1.22 -1.70 -0.19; Ru(s) 1.21 1.05 -0.23; Ru(s) -1.52 -1.73 0.09; Ru(s) -1.47 1.05 0.06"}}, "run_times": ["a search for a fragment's poses with the learned potential PET-MAD (63 atoms): 530 s on 16 vCPUs (Intel Xeon).", "a search for a step's saddles with the learned potential PET-MAD (63 atoms): 306 s on 16 vCPUs (AMD EPYC).", "rev-vdW-DF2 search for a saddle and its ends in our DFT code, with the learned potential PET-MAD choosing the steps, 2 runs (63 atoms): 496 to 974 s each on 16 vCPUs (AMD EPYC, Intel Xeon).", "rev-vdW-DF2 relaxation of a slab in our DFT code (56 atoms): 27 s on 16 vCPUs (AMD EPYC).", "rev-vdW-DF2 single point on a slab in our DFT code, with a search for lower electronic states, 3 runs (56 to 63 atoms): 19 to 234 s each on 16 vCPUs (AMD EPYC).", "r²SCAN+rVV10 single point on a slab in our DFT code, with a search for lower electronic states, 2 runs (56 to 63 atoms): 134 to 188 s each on 16 vCPUs (AMD EPYC, Intel Xeon).", "optB88-vdW single point on a slab in our DFT code, with a search for lower electronic states, 2 runs (56 to 63 atoms): 34 to 45 s each on 16 vCPUs (AMD EPYC).", "RPBE single point on a slab in our DFT code, with a search for lower electronic states, 2 runs (56 to 63 atoms): 65 to 77 s each on 16 vCPUs (Intel Xeon).", "searches for saddles and their ends with a learned potential, and not DFT (63 atoms): 15 s on one shared H100.", "rev-vdW-DF2 force constants of an adsorbate by finite differences in our DFT code, 2 runs (63 atoms): 219 to 440 s each on 16 vCPUs (AMD EPYC, Intel Xeon)."]}